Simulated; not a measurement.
{"formula": "RbBeH3", "space_group": "P2_1/c", "property": "relaxed structure and formation energy", "method": {"name": "r²SCAN", "program": "dft", "known_error": "On compounds other than oxides and halides in our tests, it missed measured formation enthalpies by 0.06 eV per atom and volumes by 1.6% on average. Its competing phases and elements may have used any of our builds. Put on one zero, their energies agreed within 0.13 meV per atom in nine of ten, but about one magnetic run in fifty ended in another state."}, "notes": ["A learned potential took the relaxation's first steps, and DFT finished it. No distortion of lower symmetry was looked for, except any that an order of spins or orbitals brings, so the crystal may be unstable against one.", "The hull is built from a list of measured and predicted phases of these elements, in the same method. Most of those were relaxed by a learned potential and then loosely by DFT, which in a few left the potential's cell as it was.", "The formation energy leaves out zero-point energy, which matters with so much hydrogen.", "A label such as H1 counts that element's sites, in the structure's order.", "The formation energy is relative to bcc Rb, hcp Be and H₂ molecules.", "The gap in r²SCAN is typically 20 to 30% too narrow, by our tests."], "structure": {"cell": {"a": 6.123, "b": 5.041, "c": 11.044, "beta": 116.63}, "sites": [["Rb", "4e", 0.2248, 0.2436, 0.1805], ["Be", "4e", 0.3738, 0.6547, 0.9692], ["H", "4e", 0.2752, 0.7513, 0.5553], ["H", "4e", 0.2766, 0.7453, 0.3351], ["H", "4e", 0.3558, 0.1419, 0.4633]], "relaxed_in": "r²SCAN", "before_relaxation": {"source": "a guess, made by putting other elements into another crystal's structure, and relaxing or resizing it with learned potentials", "space_group": "P2_1/c", "cell": {"a": 6.145, "b": 4.987, "c": 11.019, "beta": 116.02}, "sites": [["Rb", "4e", 0.2204, 0.2471, 0.1797], ["Be", "4e", 0.3773, 0.6571, 0.9698], ["H", "4e", 0.2787, 0.7469, 0.556], ["H", "4e", 0.2825, 0.7447, 0.3358], ["H", "4e", 0.3563, 0.1418, 0.464]]}}, "values": {"formation_energy_eV_per_atom": -0.318, "energy_above_hull_meV_per_atom": 0, "cohesive_energy_eV_per_atom": 2.63, "band_gap_eV": 4.75, "gap_is_direct": true, "least_direct_gap_eV": 4.75, "density_g_per_cm3": 2.13, "volume_Å3_per_atom": 15.23, "magnetic_order": "none", "dimensions_of_bonding": 3, "is_polar": false, "nearest_neighbours_Å": {"Be–H": 1.42, "Rb–H": 2.9}, "neighbours": {"Rb": "10 H at 2.90 to 3.14 Å", "Be": "4 H (2 at 1.42, 1 at 1.48 and 1 at 1.50 Å) [BeH₄ tetrahedron, angles 91 to 118°]", "H1": "1 Be at 1.42 Å and 4 Rb at 2.94 to 3.14 Å", "H2": "1 Be at 1.42 Å and 4 Rb at 2.97 to 3.13 Å", "H3": "2 Be at 1.48 and 1.50 Å (89° apart) and 2 Rb at 2.90 and 2.91 Å"}, "shortest_distances_of_other_pairs_Å": {"Be–Be": 2.08, "Rb–Be": 3.32, "Rb–Rb": 3.93}, "lowest_mixture_of_other_formulas": [{"formula": "Rb2BeH4", "space_group": "Pnma", "share_of_atoms": 0.7, "formation_energy_eV_per_atom": -0.369, "structure_is_by_analogy": true}, {"formula": "BeH2", "space_group": "Ibam", "share_of_atoms": 0.3, "formation_energy_eV_per_atom": -0.09, "structure_is_from": "the Materials Project"}], "energy_above_that_mixture_meV_per_atom": -33}, "notes_on_the_results": {"notes": ["Through its 4 H, Be shares an edge with 1 Be. That count leaves out Rb.", "Another structure of this formula, one from the Materials Project in space group P2_1/m, lies 152 meV per atom above the crystal.", "The relaxed crystal is itself among the listed phases, one built by analogy with a form of RbZnH₃.", "No moments survive from a start with parallel spins.", "The band gap is direct, at the zone-boundary point k = (0.5, 0, 0). Here k is in the reciprocal axes of the conventional cell."]}, "run_times": {"relaxation_and_ground_state": ["The learned potential PET-MAD, first guess at the structure, which DFT may not use (20 atoms): 12 s on 4 vCPUs (AMD EPYC).", "r²SCAN single point (20 atoms, 36 k-points, spin-polarised): 9 s on 4 vCPUs (Intel Xeon).", "r²SCAN single point (20 atoms, 120 k-points): 13 s on 16 vCPUs (Intel Xeon).", "r²SCAN relaxation (20 atoms, 36 k-points, 5 steps): 6 s on 16 vCPUs (Intel Xeon).", "r²SCAN single point with band energies (20 atoms, 36 k-points, bands at 92 k-points): 6 s on 16 vCPUs (Intel Xeon).", "r²SCAN single point with band energies, 2 runs (20 atoms, 36 k-points): 7 s (bands at 11 k-points) and 10 s (bands at 21 k-points) on 4 vCPUs (Intel Xeon).", "Together these used 9.2 vCPU-minutes."]}}